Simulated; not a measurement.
{"formula": "Pt6AlGe", "space_group": "P4/mmm", "property": "relaxed structure and formation energy", "method": {"name": "r²SCAN", "program": "our DFT code", "known_error": "On alloys and other crystals with few anions or none in our tests, it missed measured formation enthalpies by 0.05 eV per atom and volumes by 1.5% on average. Its competing phases and elements may have used any of our builds. Put on one zero, their energies agreed within 0.13 meV per atom in nine of ten, but about one magnetic run in fifty ended in another state."}, "notes": ["A learned potential took the relaxation's first steps, and DFT finished it. No distortion of lower symmetry was looked for, except any that an order of spins or orbitals brings, so the crystal may be unstable against one.", "The values with spin–orbit coupling rest on a further run, with no atom moved. All the others leave it out. In our tests on six compounds, our DFT code and VASP differed by 0.01 eV per atom on average in the coupling's effect on the formation energy.", "The hull is built from a list of measured and predicted phases of these elements, in the same method. Most of those were relaxed by a learned potential and then loosely by DFT, which in a few left the potential's cell as it was.", "In our tests the cohesive energies of 22 transition metals missed by 0.4 eV per atom on average, and a compound carries its elements' errors in proportion.", "The states at the Fermi level are averaged over about 0.1 eV.", "A label such as Pt1 counts that element's sites, in the structure's order.", "The formation energy is relative to fcc Pt, fcc Al and diamond Ge."], "values": {"formation_energy_eV_per_atom": -0.492, "energy_above_hull_meV_per_atom": 40, "cohesive_energy_eV_per_atom": 5.69, "band_gap_eV": 0.0, "states_at_fermi_level_per_eV_per_atom": 0.48, "unenhanced_sommerfeld_coefficient_mJ_per_K2_per_mol_of_atoms": 1.12, "density_g_per_cm3": 17.63, "volume_Å3_per_atom": 14.95, "magnetic_order": "none", "formation_energy_with_spin_orbit_eV_per_atom": -0.462, "band_gap_with_spin_orbit_eV": 0.0, "states_at_fermi_level_with_spin_orbit_per_eV_per_atom": 0.41, "dimensions_of_bonding": 3, "is_polar": false, "nearest_neighbours_Å": {"Pt–Al": 2.74, "Pt–Pt": 2.74, "Pt–Ge": 2.76}, "neighbours": {"Pt1": "8 Pt at 2.74 Å and 4 Al at 2.76 Å [cuboctahedron]", "Pt2": "4 Ge at 2.76 Å and 8 Pt at 2.80 Å [cuboctahedron]", "Pt3": "8 Pt (2 at 2.74, 4 at 2.76 and 2 at 2.80 Å), 2 Al at 2.74 Å and 2 Ge at 2.80 Å [cuboctahedron]", "Al": "12 Pt (8 at 2.74 and 4 at 2.76 Å) [cuboctahedron]", "Ge": "12 Pt (4 at 2.76 and 8 at 2.80 Å) [cuboctahedron]"}, "shortest_distances_of_other_pairs_Å": {"Al–Al": 3.9, "Ge–Ge": 3.9, "Al–Ge": 3.93}, "lowest_mixture_of_other_formulas": [{"formula": "Pt3Al", "space_group": "P4/mbm", "share_of_atoms": 0.4, "formation_energy_eV_per_atom": -0.736, "structure_is_from": "the Materials Project"}, {"formula": "Pt2Ge", "space_group": "I4/mmm", "share_of_atoms": 0.375, "formation_energy_eV_per_atom": -0.428, "structure_is_by_analogy": true}, {"formula": "Pt8Al", "space_group": "I4/mmm", "share_of_atoms": 0.225, "formation_energy_eV_per_atom": -0.34, "structure_is_from": "OQMD"}], "energy_above_that_mixture_meV_per_atom": 40}, "structure": {"cell": {"a": 3.903, "c": 7.851}, "sites": [["Pt", "1a", 0, 0, 0], ["Pt", "1b", 0, 0, 0.5], ["Pt", "4i", 0, 0.5, 0.2451], ["Al", "1c", 0.5, 0.5, 0], ["Ge", "1d", 0.5, 0.5, 0.5]], "relaxed_in": "r²SCAN", "before_relaxation": {"source": "a guess, made by putting other elements into another crystal's structure, and relaxing or resizing it with learned potentials", "space_group": "P4/mmm", "cell": {"a": 3.907, "c": 7.841}, "sites": [["Pt", "1a", 0, 0, 0], ["Pt", "1b", 0, 0, 0.5], ["Pt", "4i", 0, 0.5, 0.2462], ["Al", "1c", 0.5, 0.5, 0], ["Ge", "1d", 0.5, 0.5, 0.5]]}}, "notes_on_the_results": {"notes": ["Another structure of this formula, one built by analogy with a form of Pt₆GaGe, in space group I-42m, lies 30 meV per atom below the crystal. That structure has a formation energy of −0.522 eV per atom and 15.0 Å³ per atom, and is listed with 8 atoms in its primitive cell. On its own mesh of k-points, that structure's gap is zero in r²SCAN.", "The relaxed crystal is itself among the listed phases, one built by analogy with a form of Ni₆AlGe.", "No lower state came from starting with parallel spins."]}, "run_times": {"relaxation_and_ground_state": ["The learned potential PET-MAD, first guess at the structure, which DFT may not use (8 atoms): 12 s on 4 vCPUs (AMD EPYC).", "Our DFT code, r²SCAN single point, 5 runs (8 atoms): from 10 s (294 k-points, light settings) to 20 s (810 k-points) on 4 vCPUs (Intel Xeon), summing to 74 s.", "Our DFT code, r²SCAN relaxation (8 atoms, 294 k-points, 5 steps): 20 s on 4 vCPUs (Intel Xeon).", "Our DFT code, r²SCAN single point with band energies (8 atoms, 384 k-points, bands at 186 k-points): 25 s on 4 vCPUs (Intel Xeon).", "Our DFT code, r²SCAN single point with density of states (8 atoms, 144 k-points, 1,152-point k-mesh for the density of states): 22 s on 4 vCPUs (Intel Xeon).", "Our DFT code, r²SCAN+SOC single point with density of states (8 atoms, 144 k-points, 1,152-point k-mesh for the density of states): 22 s on 16 vCPUs (Intel Xeon).", "Together these used 16 vCPU-minutes."]}}